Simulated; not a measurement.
{"formula": "TmAlGe", "space_group": "Cmcm", "property": "electric field gradients and quadrupole couplings", "method": {"name": "r²SCAN", "program": "our DFT code", "known_error": "In our tests on 74 crystals, 83 quadrupole couplings of various elements lay typically 10% from the measured ones, and within 25% four times in five, though small ones can be far off."}, "notes": ["The gradients are for atoms at rest. Vzz is the tensor's principal value of largest size. A coupling is the size of eQVzz/h, for the isotope's tabulated quadrupole moment Q (Stone, IAEA, INDC(NDS)-0833, 2021).", "In our tests on five metals of lanthanides with 4f in the core, each relaxed in both codes, our DFT code's and VASP's gradients at atoms other than the lanthanide and Pt differed by up to a quarter, and small ones and their asymmetries by more.", "Any hyperfine field from the 4f moments of Tm is left out.", "The remaining notes are on the crystal's structure and ground state.", "Tm is calculated as trivalent, with its 4f electrons held in the core, so their moment and levels are left out. Its PAW file is pslibrary's, regenerated with an added f projector that was set by agreement with VASP."], "caution": "Some of these results are doubtful; see the notes after them.", "structure": {"cell": {"a": 4.004, "b": 10.286, "c": 5.67}, "sites": [["Tm", "4c", 0, 0.3108, 0.25], ["Al", "4a", 0, 0, 0], ["Ge", "4c", 0, 0.6081, 0.25]], "relaxed_in": "r²SCAN", "starting_structure": "a calculated one from the Materials Project"}, "values": {"sites": {"Tm": {"Vzz_1e21_V_per_m2": null}, "Al": {"Vzz_1e21_V_per_m2": -2.15, "asymmetry": 0.27, "Vzz_axis": "at 84° to its shortest bond (to Ge)", "isotope": "27Al", "quadrupole_coupling_size_MHz": 7.62, "highest_NQR_line_MHz": 2.25}, "Ge": {"Vzz_1e21_V_per_m2": 5.97, "asymmetry": 0.29, "isotope": "73Ge", "quadrupole_coupling_size_MHz": 28.3, "highest_NQR_line_MHz": 4.68}}}, "ground_state": {"method": "r²SCAN", "program": "our DFT code", "energy_above_hull_meV_per_atom": 0, "magnetic_order_without_4f_moments": "none"}, "notes_on_the_results": {"notes": ["In 10²¹ V/m², Vzz comes out as +2.33 (asymmetry 0.65) at Tm. That isn't given as a value, since the 4f electrons are frozen as a round shell, which leaves out their own gradient.", "By Löwdin's projections, Al's p orbital along the axis of Vzz holds 0.87 electrons, and the two across it 0.62 each on average. These counts move charge from anions to cations, so they compare only between sites with like neighbours, and to about 0.03 electron. In our tests such counts followed large changes of a gradient, but not always those of about 10%.", "At Ge, a coarser mesh of k-points may change the gradient by up to a quarter, or by 0.04 × 10²¹ V/m² where it is small."]}, "run_times": {"this_property": ["Our DFT code, r²SCAN single point with electric field gradients, 2 runs (6 atoms): 8 s (1,728 k-points) and 16 s (3,200 k-points) on 16 vCPUs (AMD EPYC).", "Our DFT code, r²SCAN single point (6 atoms, 750 k-points): 16 s on 4 vCPUs (AMD EPYC).", "Together these used 7.5 vCPU-minutes."]}}